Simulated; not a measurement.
{"formula": "Ti2PdAl", "space_group": "P4/mmm", "property": "magnetic ordering temperature, exchange couplings and magnons", "method": {"name": "r²SCAN linear response, with a classical Monte Carlo", "program": "The DFT code and UppASD 6.0.2"}, "notes": ["The spins are turned slightly, with all the electrons free to relax, and the energy is mapped on E = −Σ J e·e over pairs of unit vectors, so a positive J favours parallel spins.", "The Curie–Weiss temperature is much rougher than an ordering temperature, and can have the wrong sign where couplings compete.", "A coupling's neighbours are the number of such pairs that an atom of its first site has, on average.", "The remaining notes are on the crystal's structure and ground state.", "r²SCAN can give a metal moments that are too large, or that the real one lacks, and can choose the wrong order."], "caution": "Some of these results are doubtful; see the notes after them.", "structure": {"cell": {"a": 3.888, "c": 4.165}, "sites": [["Ti", "2e", 0, 0.5, 0.5], ["Pd", "1a", 0, 0, 0], ["Al", "1c", 0.5, 0.5, 0]], "relaxed_in": "r²SCAN", "starting_structure": "a calculated one from the Alexandria database"}, "values": {"neel_temperature_K": 146, "mean_field_temperature_K": 305, "curie_weiss_temperature_K": 250, "model_keeps_the_order": true, "magnon_bandwidth_meV": 479, "mean_spins_with_what_they_induce_μB": {"Ti": 0.89}, "chief_couplings": [{"pair": "Ti–Ti", "distance_Å": 2.75, "neighbours": 4, "spins": "parallel", "J_meV": 25.1}, {"pair": "Ti–Ti", "distance_Å": 3.89, "neighbours": 2, "spins": "parallel", "J_meV": -4.5}, {"pair": "Ti–Ti", "distance_Å": 3.89, "neighbours": 2, "spins": "parallel", "J_meV": -2.6}, {"pair": "Ti–Ti", "distance_Å": 4.16, "neighbours": 2, "spins": "opposed", "J_meV": 0.9}, {"pair": "Ti–Ti", "distance_Å": 4.99, "neighbours": 8, "spins": "opposed", "J_meV": -2.2}, {"pair": "Ti–Ti", "distance_Å": 5.5, "neighbours": 4, "spins": "parallel", "J_meV": -4.5}, {"pair": "Ti–Ti", "distance_Å": 5.7, "neighbours": 4, "spins": "opposed", "J_meV": 1.4}, {"pair": "Ti–Ti", "distance_Å": 5.7, "neighbours": 4, "spins": "opposed", "J_meV": 0.9}, {"pair": "Ti–Ti", "distance_Å": 6.15, "neighbours": 8, "spins": "parallel", "J_meV": 0.9}, {"pair": "Ti–Ti", "distance_Å": 8.25, "neighbours": 4, "spins": "parallel", "J_meV": -1.3}]}, "ground_state": {"method": "r²SCAN", "program": "dft", "energy_above_hull_meV_per_atom": 6, "magnetic_order": "antiferromagnetic"}, "notes_on_the_results": {"notes": ["In this calculation it is a metal.", "All of one atom's couplings add up to: Ti +78.8 meV. In such a sum each counts as positive where it favours this order. The model fades them out between 12 and 24 Å, and each sum is of the faded ones, though the chief couplings are given whole. In the model, parallel spins lie 7.0 meV per spin above this order, with the structure held.", "In the model this order is stable against every small turn, so no spiral, canting or other order lies lower.", "Moments this small change their size as they turn, which the model leaves out, so the temperatures may be wrong by a factor of two or more. Couplings that oppose this order cancel 45% of those that favour it. The Monte Carlo's figure is sensitive to errors in that share.", "The magnons are from linear spin-wave theory without anisotropy, and long waves travel at 11 km/s. But the long waves depend too much on distant couplings for that to be given as a value. The higher magnons would be broadened by the electrons' spin flips. The model holds these small moments at a fixed size, so its magnons may be far off.", "The response is on a k-mesh of 1,014 points, with a smearing of 0.1 eV.", "A metal's distant couplings converge slowly. In our test on 142 metals of up to 16 atoms, by the force theorem, a k-mesh 1.5 times as fine, with the couplings faded out by 36 Å, changed the mean-field temperature by a median 1%. It changed those stiffnesses and magnon speeds that we would give as values by a median 3%, and one in ten by over 14%, and it reversed the order's stability against small turns in 9 of the metals."]}, "run_times": {"this_property": ["r²SCAN single point (8 atoms, 128 k-points, spin-polarised, light settings): 11 s on 4 vCPUs (AMD EPYC).", "r²SCAN single point with exchange couplings (8 atoms, 1,014 k-points, spin-polarised): 18 min on 8 vCPUs (Intel Xeon).", "UppASD, classical Heisenberg Monte Carlo temperature scan with the model's ground state and spin waves (4 spins and 3,700 couplings per cell, supercells of some thousands of spins): 14 min on 4 vCPUs (AMD EPYC).", "Together these used 3.4 vCPU-hours."]}}